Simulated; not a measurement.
{"formula": "HgCdSe2", "space_group": "Pmn2_1", "property": "orbital make-up of the electronic states", "method": {"name": "r²SCAN+rVV10, with Löwdin's projections of the states", "program": "our DFT code", "known_error": "In our tests on 61 crystals, our DFT code and VASP agreed within 0.05 eV on a centre and 1 point on a share nine times in ten, but another choice of orbitals often changes a share by 10 to 60% of itself, and typically moves a centre by 0.1 eV, or by 0.3 for an early metal's d and 0.7 for a metal's p."}, "notes": ["Our DFT code projects the states on free atoms' orbitals, made orthogonal by Löwdin's method, and our own script averages over energy, so counts and shares are approximate.", "A shell's centre is the mean energy of the middle 80% of its filled states, over all its element's atoms, and its marks are the means around their 10% and 90% points. Its count includes its share of the bonds, so a formally empty shell has one too.", "In our tests against measurement (in arXiv:1505.05245 and arXiv:2007.11150), r²SCAN put the d states of Zn and Cd 1.6 to 3.2 eV too high.", "Energies are from the valence-band top, and states are counted down to −17 eV. A shell may have gaps between its marks, so its centre is a mean and needn't be a level. Weight in a distant band can pull a mark far out, and the centre too.", "The shares of the highest filled and the lowest empty state are means over any states that are degenerate with them. Those within 0.3 eV can differ, since a flatter band nearby can outweigh that state.", "These states are calculated without spin–orbit coupling, which would split Hg 5d and Se 4p, and could mix or swap the make-up of the band edges.", "The remaining notes are on the crystal's structure and ground state.", "With spin–orbit coupling a gap in r²SCAN+rVV10 is usually too narrow, so it needn't be nearer the real one than the gap without."], "caution": "Some of these results are doubtful; see the notes after them.", "values": {"filled_shells": {"Hg 5d": {"electrons_per_atom": 10.0, "centre_eV": -6.46, "lower_mark_eV": -6.8, "upper_mark_eV": -5.3}, "Cd 4d": {"electrons_per_atom": 10.0, "centre_eV": -8.14, "lower_mark_eV": -8.3, "upper_mark_eV": -7.8}, "Se 4p": {"electrons_per_atom": 5.1, "centre_eV": -2.3, "lower_mark_eV": -5.6, "upper_mark_eV": -0.8}}, "shares_within_0.3_eV_of_the_valence_band_top_percent": {"Se 4p": 88, "Hg 5d": 8, "Cd 4d": 2, "the rest": 2}, "shares_within_0.3_eV_of_the_conduction_band_bottom_percent": {"Se 4p": 16, "Hg 5d": 1, "the rest": 83}, "shares_of_the_highest_filled_state_percent": {"Se 4p": 88, "Hg 5d": 9, "Cd 4d": 2, "the rest": 1}, "shares_of_the_lowest_empty_state_percent": {"Se 4p": 4, "the rest": 95}}, "structure": {"cell": {"a": 4.333, "b": 8.648, "c": 6.125}, "sites": [["Hg", "2a", 0, 0.1281, 0], ["Cd", "2a", 0, 0.6259, -0.0004], ["Se", "2a", 0, 0.3781, 0.2531], ["Se", "2a", 0, 0.8751, 0.2482]], "relaxed_in": "r²SCAN+rVV10", "starting_structure": "a calculated one from the Alexandria database"}, "ground_state": {"method": "r²SCAN+rVV10", "program": "our DFT code", "energy_above_hull_meV_per_atom": 16, "magnetic_order": "none"}, "notes_on_the_results": {"notes": ["At the conduction-band bottom the band is so light that few k-points lie near it, so the shares within 0.3 eV of it may be off by 10 points.", "The rest of the states lies in shells that aren't named, such as most elements' outer s, or in no orbital, as between the atoms. At the conduction-band bottom it is so large that the named shells are a poor description. Most metals' empty p shells aren't projected on, so their neighbours' counts and shares take in part of that weight.", "The remaining notes are on the crystal's structure and ground state.", "In r²SCAN+rVV10, a gap as narrow as this crystal's is often half the real one, or less."]}, "run_times": {"this_property": ["Our DFT code, r²SCAN+rVV10 single point with density of states (8 atoms, 140 k-points, 819-point k-mesh for the density of states): 25 s on 16 vCPUs (AMD EPYC)."]}}